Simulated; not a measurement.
{"material": "amorphous La₀.₈Sc₀.₂O₁.₀₉N₀.₂₇ on GaN", "family": "amorphous insulators on GaN and silicon carbide", "design": {"channel": "GaN", "host": "La", "guest": "Sc", "share": 0.2, "nitrogen": 0.2}, "what": "one periodic stack of amorphous La₀.₈Sc₀.₂O₁.₀₉N₀.₂₇ and GaN(0001), with two interfaces", "formula": "Ga120La33Sc8H18N133O51", "method": "Quenched from the melt with the learned potential PET-MAD, and partly relaxed in r²SCAN with the channel's inner planes held. The barriers use this stack's line-up, HSE06 edges for the channel, and dielectric-dependent PBE0 edges for the vibrating glass. The channel is two mirrored halves, whose backs are capped with hydrogen and face each other across a gap.", "check_against_measurements": {"summary": "Barriers for holes were compared with 18 photoemission values from three groups, mostly of simple oxides on GaN. A change of insulator within one group's values was 0.63 eV off, against 1.03 eV for predicting no change, but among the metal oxides alone it was hardly better than predicting no change. Barriers for electrons failed the same check (1.6 eV off, no better than no change), and oxynitrides, the interface's own dipole and the other properties are unchecked.", "properties": {"barrier for holes": {"bar": "missed, with an error in a change of 0.63 eV, where 0.5 was allowed and predicting no change gives 1.03", "least_change_taken_as_resolved": "0.65 eV"}}, "failed": {"barrier for electrons": "an error in a change of 1.63 eV, against a bar of 0.50 and 1.60 for predicting no change"}}, "known_limit": "Against 12 measured cases on GaN and SiC, ten of this method's conduction edges were within about 0.8 eV, as often high as low. MgO's was about 3 eV too low, and that of an oxide of Al and Ti 1.5 eV too high. So a change in the barrier for electrons between insulators was no better than predicting none.", "caveats": ["By our own rule, a cell is partly crystallised if its cations' strongest Bragg peak is over half a perfect crystal's. Glassy ones have 0.15 to 0.4 of it, and some lie between.", "The hybrid's gaps of these glasses can miss those of real films by about 2 eV either way. Silica's is 9.9 eV against a measured 8.9 (Afanas'ev and Stesmans, 2000), and MgO's barriers on GaN are 2.3 eV for holes and 0.1 for electrons, against a measured 1.2 and 2.8 (Supardan and colleagues, 2019)."], "against_photoemission": "This very pair wasn't compared. In the check's La₂O₃ on GaN, the barrier for holes is 0.97 eV below one group's measured value. Nitrogen moves the valence edge, and this design may miss by another amount.", "quench_ps": 13.8, "partly_crystallised": false, "strongest_bragg_peak_of_the_cations": 0.381, "barriers_ev": {"electrons": 0.857, "holes": -0.371}, "r2scan_gap_at_one_k_point_ev": 1.696, "largest_force_left_ev_angstrom": 0.407, "structure_from_learned_potential": {"lattice_angstrom": [[9.567, 5.524, 0.0], [-9.567, 5.524, 0.0], [0.0, 0.0, 48.409]], "sites_fractional": [["Ga", 0.9924, 0.4951, 0.5794], ["Ga", 0.1688, 0.8309, 0.5832], ["Ga", 0.0018, 0.992, 0.5811], ["Ga", 0.1837, 0.3348, 0.5778], ["Ga", 0.3307, 0.667, 0.5815], ["Ga", 0.3285, 0.1783, 0.5777], ["Ga", 0.4802, 0.4792, 0.5797], ["Ga", 0.6592, 0.8241, 0.5718], ["Ga", 0.5066, 0.0188, 0.5835], ["Ga", 0.6719, 0.3401, 0.578], ["Ga", 0.8259, 0.671, 0.581], ["Ga", 0.8439, 0.1627, 0.5832], ["N", 0.1645, 0.6631, 0.5673], ["N", 0.3336, 0.0067, 0.5684], ["N", 0.1563, 0.1586, 0.5644], ["N", 0.3347, 0.5087, 0.5651], ["N", 0.4971, 0.8402, 0.5687], ["N", 0.5035, 0.331, 0.5643], ["N", 0.6504, 0.6521, 0.5654], ["N", 0.8325, 0.9919, 0.5673], ["N", 0.6788, 0.1725, 0.5677], ["N", 0.8339, 0.5075, 0.5658], ["N", 0.0019, 0.8293, 0.5673], ["N", 0.0072, 0.3314, 0.5682], ["Ga", 0.166, 0.6664, 0.5267], ["Ga", 0.3328, 0.0003, 0.5271], ["Ga", 0.165, 0.165, 0.5248], ["Ga", 0.334, 0.502, 0.5252], ["Ga", 0.4968, 0.8342, 0.526], ["Ga", 0.5008, 0.3332, 0.5247], ["Ga", 0.6652, 0.6625, 0.525], ["Ga", 0.8359, 0.0017, 0.5258], ["Ga", 0.6683, 0.167, 0.5268], ["Ga", 0.8337, 0.5014, 0.5258], ["Ga", 0.0011, 0.8328, 0.5268], ["Ga", 0.0008, 0.3331, 0.5267], ["N", 0.0, 0.5, 0.5127], ["N", 0.1667, 0.8333, 0.5127], ["N", 0.0, 0.0, 0.5127], ["N", 0.1667, 0.3333, 0.5127], ["N", 0.3333, 0.6667, 0.5127], ["N", 0.3333, 0.1667, 0.5127], ["N", 0.5, 0.5, 0.5127], ["N", 0.6667, 0.8333, 0.5127], ["N", 0.5, 0.0, 0.5127], ["N", 0.6667, 0.3333, 0.5127], ["N", 0.8333, 0.6667, 0.5127], ["N", 0.8333, 0.1667, 0.5127], ["Ga", 0.0, 0.5, 0.4723], ["Ga", 0.1667, 0.8333, 0.4723], ["Ga", 0.0, 0.0, 0.4723], ["Ga", 0.1667, 0.3333, 0.4723], ["Ga", 0.3333, 0.6667, 0.4723], ["Ga", 0.3333, 0.1667, 0.4723], ["Ga", 0.5, 0.5, 0.4723], ["Ga", 0.6667, 0.8333, 0.4723], ["Ga", 0.5, 0.0, 0.4723], ["Ga", 0.6667, 0.3333, 0.4723], ["Ga", 0.8333, 0.6667, 0.4723], ["Ga", 0.8333, 0.1667, 0.4723], ["N", 0.1667, 0.6667, 0.4591], ["N", 0.3333, 1.0, 0.4591], ["N", 0.1667, 0.1667, 0.4591], ["N", 0.3333, 0.5, 0.4591], ["N", 0.5, 0.8333, 0.4591], ["N", 0.5, 0.3333, 0.4591], ["N", 0.6667, 0.6667, 0.4591], ["N", 0.8333, 1.0, 0.4591], ["N", 0.6667, 0.1667, 0.4591], ["N", 0.8333, 0.5, 0.4591], ["N", 0.0, 0.8333, 0.4591], ["N", 1.0, 0.3333, 0.4591], ["Ga", 0.1667, 0.6667, 0.4186], ["Ga", 0.3333, 1.0, 0.4186], ["Ga", 0.1667, 0.1667, 0.4186], ["Ga", 0.3333, 0.5, 0.4186], ["Ga", 0.5, 0.8333, 0.4186], ["Ga", 0.5, 0.3333, 0.4186], ["Ga", 0.6667, 0.6667, 0.4186], ["Ga", 0.8333, 1.0, 0.4186], ["Ga", 0.6667, 0.1667, 0.4186], ["Ga", 0.8333, 0.5, 0.4186], ["Ga", 0.0, 0.8333, 0.4186], ["Ga", 1.0, 0.3333, 0.4186], ["N", 0.0, 0.5, 0.4054], ["N", 0.1667, 0.8333, 0.4054], ["N", 0.0, 0.0, 0.4054], ["N", 0.1667, 0.3333, 0.4054], ["N", 0.3333, 0.6667, 0.4054], ["N", 0.3333, 0.1667, 0.4054], ["N", 0.5, 0.5, 0.4054], ["N", 0.6667, 0.8333, 0.4054], ["N", 0.5, 0.0, 0.4054], ["N", 0.6667, 0.3333, 0.4054], ["N", 0.8333, 0.6667, 0.4054], ["N", 0.8333, 0.1667, 0.4054], ["Ga", 0.0, 0.5, 0.365], ["Ga", 0.1667, 0.8333, 0.365], ["Ga", 0.0, 0.0, 0.365], ["Ga", 0.1667, 0.3333, 0.365], ["Ga", 0.3333, 0.6667, 0.365], ["Ga", 0.3333, 0.1667, 0.365], ["Ga", 0.5, 0.5, 0.365], ["Ga", 0.6667, 0.8333, 0.365], ["Ga", 0.5, 0.0, 0.365], ["Ga", 0.6667, 0.3333, 0.365], ["Ga", 0.8333, 0.6667, 0.365], ["Ga", 0.8333, 0.1667, 0.365], ["N", 0.1667, 0.6667, 0.3518], ["N", 0.3333, 1.0, 0.3518], ["N", 0.1667, 0.1667, 0.3518], ["N", 0.3333, 0.5, 0.3518], ["N", 0.5, 0.8333, 0.3518], ["N", 0.5, 0.3333, 0.3518], ["N", 0.6667, 0.6667, 0.3518], ["N", 0.8333, 1.0, 0.3518], ["N", 0.6667, 0.1667, 0.3518], ["N", 0.8333, 0.5, 0.3518], ["N", 0.0, 0.8333, 0.3518], ["N", 1.0, 0.3333, 0.3518], ["H", 0.3333, 1.0, 0.3307], ["H", 0.1667, 0.1667, 0.3307], ["H", 0.3333, 0.5, 0.3307], ["H", 0.5, 0.8333, 0.3307], ["H", 0.6667, 0.6667, 0.3307], ["H", 0.6667, 0.1667, 0.3307], ["H", 0.8333, 0.5, 0.3307], ["H", 0.0, 0.8333, 0.3307], ["H", 1.0, 0.3333, 0.3307], ["Ga", 0.0119, 0.4942, 0.9967], ["Ga", 0.1666, 0.8364, 0.9951], ["Ga", 0.9993, 0.0026, 0.9949], ["Ga", 0.1712, 0.3293, 0.0012], ["Ga", 0.3333, 0.6699, 0.0127], ["Ga", 0.3351, 0.1661, 0.9977], ["Ga", 0.5, 0.5028, 0.0005], ["Ga", 0.6677, 0.8281, 0.9993], ["Ga", 0.4986, 0.9974, 0.0018], ["Ga", 0.6693, 0.333, 0.0068], ["Ga", 0.8361, 0.6669, 0.9995], ["Ga", 0.8312, 0.1649, 0.9994], ["N", 0.1647, 0.6695, 0.0135], ["N", 0.3314, 0.9988, 0.0123], ["N", 0.1682, 0.1613, 0.0125], ["N", 0.3343, 0.5005, 0.0151], ["N", 0.5055, 0.834, 0.0151], ["N", 0.501, 0.3352, 0.0128], ["N", 0.669, 0.6639, 0.0134], ["N", 0.8326, 0.9969, 0.0123], ["N", 0.6641, 0.1646, 0.0148], ["N", 0.8416, 0.4993, 0.0117], ["N", 0.0008, 0.836, 0.0111], ["N", 0.0028, 0.3294, 0.0133], ["Ga", 0.1617, 0.6676, 0.0544], ["Ga", 0.3316, 0.9994, 0.0528], ["Ga", 0.1658, 0.164, 0.0529], ["Ga", 0.333, 0.4965, 0.0556], ["Ga", 0.5048, 0.8369, 0.0556], ["Ga", 0.4981, 0.3326, 0.0541], ["Ga", 0.6676, 0.667, 0.0536], ["Ga", 0.8348, 0.9998, 0.0527], ["Ga", 0.6671, 0.1653, 0.0549], ["Ga", 0.8364, 0.502, 0.0537], ["Ga", 0.0009, 0.8356, 0.052], ["Ga", 0.0001, 0.3329, 0.0533], ["N", 0.0, 0.5, 0.0669], ["N", 0.1667, 0.8333, 0.0669], ["N", 0.0, 0.0, 0.0669], ["N", 0.1667, 0.3333, 0.0669], ["N", 0.3333, 0.6667, 0.0669], ["N", 0.3333, 0.1667, 0.0669], ["N", 0.5, 0.5, 0.0669], ["N", 0.6667, 0.8333, 0.0669], ["N", 0.5, 0.0, 0.0669], ["N", 0.6667, 0.3333, 0.0669], ["N", 0.8333, 0.6667, 0.0669], ["N", 0.8333, 0.1667, 0.0669], ["Ga", 0.0, 0.5, 0.1073], ["Ga", 0.1667, 0.8333, 0.1073], ["Ga", 0.0, 0.0, 0.1073], ["Ga", 0.1667, 0.3333, 0.1073], ["Ga", 0.3333, 0.6667, 0.1073], ["Ga", 0.3333, 0.1667, 0.1073], ["Ga", 0.5, 0.5, 0.1073], ["Ga", 0.6667, 0.8333, 0.1073], ["Ga", 0.5, 0.0, 0.1073], ["Ga", 0.6667, 0.3333, 0.1073], ["Ga", 0.8333, 0.6667, 0.1073], ["Ga", 0.8333, 0.1667, 0.1073], ["N", 0.1667, 0.6667, 0.1205], ["N", 0.3333, 1.0, 0.1205], ["N", 0.1667, 0.1667, 0.1205], ["N", 0.3333, 0.5, 0.1205], ["N", 0.5, 0.8333, 0.1205], ["N", 0.5, 0.3333, 0.1205], ["N", 0.6667, 0.6667, 0.1205], ["N", 0.8333, 1.0, 0.1205], ["N", 0.6667, 0.1667, 0.1205], ["N", 0.8333, 0.5, 0.1205], ["N", 0.0, 0.8333, 0.1205], ["N", 1.0, 0.3333, 0.1205], ["Ga", 0.1667, 0.6667, 0.161], ["Ga", 0.3333, 1.0, 0.161], ["Ga", 0.1667, 0.1667, 0.161], ["Ga", 0.3333, 0.5, 0.161], ["Ga", 0.5, 0.8333, 0.161], ["Ga", 0.5, 0.3333, 0.161], ["Ga", 0.6667, 0.6667, 0.161], ["Ga", 0.8333, 1.0, 0.161], ["Ga", 0.6667, 0.1667, 0.161], ["Ga", 0.8333, 0.5, 0.161], ["Ga", 0.0, 0.8333, 0.161], ["Ga", 1.0, 0.3333, 0.161], ["N", 0.0, 0.5, 0.1742], ["N", 0.1667, 0.8333, 0.1742], ["N", 0.0, 0.0, 0.1742], ["N", 0.1667, 0.3333, 0.1742], ["N", 0.3333, 0.6667, 0.1742], ["N", 0.3333, 0.1667, 0.1742], ["N", 0.5, 0.5, 0.1742], ["N", 0.6667, 0.8333, 0.1742], ["N", 0.5, 0.0, 0.1742], ["N", 0.6667, 0.3333, 0.1742], ["N", 0.8333, 0.6667, 0.1742], ["N", 0.8333, 0.1667, 0.1742], ["Ga", 0.0, 0.5, 0.2146], ["Ga", 0.1667, 0.8333, 0.2146], ["Ga", 0.0, 0.0, 0.2146], ["Ga", 0.1667, 0.3333, 0.2146], ["Ga", 0.3333, 0.6667, 0.2146], ["Ga", 0.3333, 0.1667, 0.2146], ["Ga", 0.5, 0.5, 0.2146], ["Ga", 0.6667, 0.8333, 0.2146], ["Ga", 0.5, 0.0, 0.2146], ["Ga", 0.6667, 0.3333, 0.2146], ["Ga", 0.8333, 0.6667, 0.2146], ["Ga", 0.8333, 0.1667, 0.2146], ["N", 0.1667, 0.6667, 0.2278], ["N", 0.3333, 1.0, 0.2278], ["N", 0.1667, 0.1667, 0.2278], ["N", 0.3333, 0.5, 0.2278], ["N", 0.5, 0.8333, 0.2278], ["N", 0.5, 0.3333, 0.2278], ["N", 0.6667, 0.6667, 0.2278], ["N", 0.8333, 1.0, 0.2278], ["N", 0.6667, 0.1667, 0.2278], ["N", 0.8333, 0.5, 0.2278], ["N", 0.0, 0.8333, 0.2278], ["N", 1.0, 0.3333, 0.2278], ["H", 0.3333, 1.0, 0.2489], ["H", 0.1667, 0.1667, 0.2489], ["H", 0.3333, 0.5, 0.2489], ["H", 0.5, 0.8333, 0.2489], ["H", 0.6667, 0.6667, 0.2489], ["H", 0.6667, 0.1667, 0.2489], ["H", 0.8333, 0.5, 0.2489], ["H", 0.0, 0.8333, 0.2489], ["H", 1.0, 0.3333, 0.2489], ["O", 0.477, 0.1726, 0.7204], ["O", 0.2766, 0.4665, 0.9151], ["N", 0.1574, 0.8291, 0.9559], ["La", 0.1433, 0.7073, 0.7135], ["O", 0.3853, 0.7754, 0.9144], ["O", 0.2319, 0.9155, 0.8926], ["La", 0.5464, 0.015, 0.6948], ["O", 0.9907, 0.919, 0.8691], ["O", 0.2886, 0.2174, 0.9002], ["La", 0.3617, 0.9996, 0.9321], ["La", 0.7615, 0.0154, 0.7633], ["La", 0.4036, 0.5858, 0.6661], ["O", 0.0957, 0.7422, 0.8441], ["O", 0.644, 0.8048, 0.961], ["La", 0.1714, 0.2896, 0.7907], ["O", 0.8452, 0.8484, 0.7491], ["O", 0.8792, 0.2245, 0.7394], ["O", 0.6437, 0.0375, 0.9075], ["O", 0.3153, 0.6156, 0.7051], ["La", 0.6558, 0.4054, 0.7108], ["O", 0.6674, 0.3587, 0.6166], ["O", 0.5455, 0.8284, 0.6599], ["O", 0.4836, 0.5214, 0.963], ["O", 0.4843, 0.1285, 0.8543], ["N", 0.858, 0.1444, 0.6225], ["Sc", 0.6658, 0.9904, 0.9464], ["La", 0.0718, 0.9258, 0.7679], ["O", 0.1504, 0.1736, 0.8354], ["La", 0.16, 0.6823, 0.7996], ["O", 0.9776, 0.2779, 0.8885], ["O", 0.122, 0.9106, 0.7201], ["N", 0.5226, 0.0579, 0.6227], ["O", 0.2429, 0.1279, 0.6624], ["O", 0.9094, 0.4866, 0.7221], ["Sc", 0.7288, 0.218, 0.6334], ["N", 0.2428, 0.1669, 0.7598], ["La", 0.4322, 0.6715, 0.7473], ["Sc", 0.6623, 0.6316, 0.9388], ["La", 0.0951, 0.885, 0.6545], ["La", 0.509, 0.9736, 0.8201], ["N", 0.0599, 0.5046, 0.9586], ["N", 0.7483, 0.7288, 0.8257], ["N", 0.1899, 0.8115, 0.6214], ["O", 0.7422, 0.7651, 0.907], ["O", 0.6522, 0.398, 0.7614], ["O", 0.4929, 0.9641, 0.9647], ["Sc", 0.3907, 0.8643, 0.6374], ["La", 0.8867, 0.9779, 0.834], ["O", 0.9606, 0.0575, 0.7896], ["O", 0.757, 0.4199, 0.8654], ["La", 0.0987, 0.2261, 0.641], ["O", 0.0227, 0.6412, 0.6677], ["O", 0.6236, 0.6058, 0.7258], ["O", 0.2937, 0.9633, 0.802], ["La", 0.8674, 0.663, 0.8593], ["Sc", 0.3643, 0.3407, 0.9368], ["La", 0.5243, 0.3447, 0.8746], ["La", 0.202, 0.7005, 0.8815], ["O", 0.3323, 0.6601, 0.621], ["O", 0.9505, 0.4731, 0.6174], ["O", 0.4231, 0.4528, 0.8533], ["La", 0.0015, 0.9017, 0.9179], ["O", 0.6338, 0.888, 0.7221], ["Sc", 0.7506, 0.7945, 0.7124], ["Sc", 0.1199, 0.5946, 0.6373], ["La", 0.7587, 0.2145, 0.8744], ["O", 0.8269, 0.6504, 0.9608], ["O", 0.6557, 0.1436, 0.7854], ["N", 0.3953, 0.7539, 0.8493], ["N", 0.956, 0.6589, 0.7805], ["O", 0.7047, 0.0104, 0.8501], ["La", 0.4971, 0.6377, 0.822], ["O", 0.157, 0.4543, 0.6587], ["N", 0.7878, 0.71, 0.617], ["O", 0.2114, 0.3448, 0.9642], ["La", 0.5747, 0.8239, 0.8849], ["N", 0.7138, 0.2401, 0.6759], ["La", 0.0102, 0.2752, 0.9385], ["La", 0.2176, 0.1442, 0.7105], ["O", 0.2635, 0.7355, 0.7546], ["O", 0.5607, 0.8286, 0.7877], ["La", 0.2257, 0.0062, 0.8495], ["La", 0.8657, 0.3873, 0.7688], ["La", 0.7716, 0.8936, 0.6377], ["O", 0.9969, 0.0247, 0.9569], ["O", 0.5598, 0.4458, 0.9183], ["La", 0.7383, 0.6342, 0.7761], ["O", 0.8334, 0.7987, 0.675], ["N", 0.3294, 0.3277, 0.6075], ["O", 0.0211, 0.0015, 0.62], ["O", 0.3875, 0.5066, 0.7828], ["La", 0.7914, 0.5587, 0.6464], ["La", 0.3196, 0.6148, 0.9496], ["La", 0.2011, 0.3313, 0.873], ["O", 0.3239, 0.8881, 0.6757], ["La", 0.9459, 0.323, 0.6961], ["O", 0.3659, 0.1853, 0.96], ["La", 0.4496, 0.2421, 0.6399], ["La", 0.4576, 0.1753, 0.7686], ["N", 0.8066, 0.1692, 0.962], ["Sc", 0.994, 0.6364, 0.9446], ["O", 0.0636, 0.4335, 0.7955], ["O", 0.9797, 0.6707, 0.9051], ["O", 0.5543, 0.441, 0.669], ["O", 0.0438, 0.1781, 0.688]]}, "structure_after_r2scan": {"lattice_angstrom": [[9.567, 5.524, 0.0], [-9.567, 5.524, 0.0], [0.0, 0.0, 48.409]], "sites_fractional": [["Ga", 0.9915, 0.4981, 0.5797], ["Ga", 0.1654, 0.8323, 0.5834], ["Ga", 0.999, 0.9956, 0.582], ["Ga", 0.1843, 0.3361, 0.5771], ["Ga", 0.3306, 0.6701, 0.5815], ["Ga", 0.328, 0.1781, 0.5784], ["Ga", 0.4797, 0.4799, 0.5796], ["Ga", 0.6673, 0.8136, 0.5801], ["Ga", 0.5096, 0.0205, 0.5825], ["Ga", 0.6669, 0.3434, 0.578], ["Ga", 0.8179, 0.6751, 0.579], ["Ga", 0.8402, 0.1628, 0.5821], ["N", 0.1634, 0.6657, 0.5674], ["N", 0.332, 0.0053, 0.5683], ["N", 0.1565, 0.1592, 0.5645], ["N", 0.3342, 0.5107, 0.5651], ["N", 0.5043, 0.8394, 0.5702], ["N", 0.4991, 0.3298, 0.5639], ["N", 0.6459, 0.6467, 0.5633], ["N", 0.8304, 0.9913, 0.5675], ["N", 0.6791, 0.1784, 0.567], ["N", 0.8323, 0.5104, 0.5662], ["N", 0.9981, 0.8315, 0.5677], ["N", 0.0071, 0.3346, 0.5681], ["Ga", 0.1665, 0.6669, 0.527], ["Ga", 0.3328, 0.0003, 0.5274], ["Ga", 0.1647, 0.1645, 0.525], ["Ga", 0.3346, 0.5027, 0.5253], ["Ga", 0.501, 0.8344, 0.5277], ["Ga", 0.5004, 0.3334, 0.5247], ["Ga", 0.6642, 0.6643, 0.5246], ["Ga", 0.8335, 0.9991, 0.5269], ["Ga", 0.6684, 0.1679, 0.5266], ["Ga", 0.8334, 0.5021, 0.526], ["Ga", 0.0009, 0.8336, 0.527], ["Ga", 0.0008, 0.3333, 0.5269], ["N", 0.0, 0.5, 0.5127], ["N", 0.1667, 0.8333, 0.5127], ["N", 0.0, 0.0, 0.5127], ["N", 0.1667, 0.3333, 0.5127], ["N", 0.3333, 0.6667, 0.5127], ["N", 0.3333, 0.1667, 0.5127], ["N", 0.5, 0.5, 0.5127], ["N", 0.6667, 0.8333, 0.5127], ["N", 0.5, 0.0, 0.5127], ["N", 0.6667, 0.3333, 0.5127], ["N", 0.8333, 0.6667, 0.5127], ["N", 0.8333, 0.1667, 0.5127], ["Ga", 0.0, 0.5, 0.4723], ["Ga", 0.1667, 0.8333, 0.4723], ["Ga", 0.0, 0.0, 0.4723], ["Ga", 0.1667, 0.3333, 0.4723], ["Ga", 0.3333, 0.6667, 0.4723], ["Ga", 0.3333, 0.1667, 0.4723], ["Ga", 0.5, 0.5, 0.4723], ["Ga", 0.6667, 0.8333, 0.4723], ["Ga", 0.5, 0.0, 0.4723], ["Ga", 0.6667, 0.3333, 0.4723], ["Ga", 0.8333, 0.6667, 0.4723], ["Ga", 0.8333, 0.1667, 0.4723], ["N", 0.1667, 0.6667, 0.4591], ["N", 0.3333, 1.0, 0.4591], ["N", 0.1667, 0.1667, 0.4591], ["N", 0.3333, 0.5, 0.4591], ["N", 0.5, 0.8333, 0.4591], ["N", 0.5, 0.3333, 0.4591], ["N", 0.6667, 0.6667, 0.4591], ["N", 0.8333, 1.0, 0.4591], ["N", 0.6667, 0.1667, 0.4591], ["N", 0.8333, 0.5, 0.4591], ["N", 0.0, 0.8333, 0.4591], ["N", 1.0, 0.3333, 0.4591], ["Ga", 0.1667, 0.6667, 0.4186], ["Ga", 0.3333, 1.0, 0.4186], ["Ga", 0.1667, 0.1667, 0.4186], ["Ga", 0.3333, 0.5, 0.4186], ["Ga", 0.5, 0.8333, 0.4186], ["Ga", 0.5, 0.3333, 0.4186], ["Ga", 0.6667, 0.6667, 0.4186], ["Ga", 0.8333, 1.0, 0.4186], ["Ga", 0.6667, 0.1667, 0.4186], ["Ga", 0.8333, 0.5, 0.4186], ["Ga", 0.0, 0.8333, 0.4186], ["Ga", 1.0, 0.3333, 0.4186], ["N", 0.0, 0.5, 0.4054], ["N", 0.1667, 0.8333, 0.4054], ["N", 0.0, 0.0, 0.4054], ["N", 0.1667, 0.3333, 0.4054], ["N", 0.3333, 0.6667, 0.4054], ["N", 0.3333, 0.1667, 0.4054], ["N", 0.5, 0.5, 0.4054], ["N", 0.6667, 0.8333, 0.4054], ["N", 0.5, 0.0, 0.4054], ["N", 0.6667, 0.3333, 0.4054], ["N", 0.8333, 0.6667, 0.4054], ["N", 0.8333, 0.1667, 0.4054], ["Ga", 0.0, 0.5, 0.365], ["Ga", 0.1667, 0.8333, 0.365], ["Ga", 0.0, 0.0, 0.365], ["Ga", 0.1667, 0.3333, 0.365], ["Ga", 0.3333, 0.6667, 0.365], ["Ga", 0.3333, 0.1667, 0.365], ["Ga", 0.5, 0.5, 0.365], ["Ga", 0.6667, 0.8333, 0.365], ["Ga", 0.5, 0.0, 0.365], ["Ga", 0.6667, 0.3333, 0.365], ["Ga", 0.8333, 0.6667, 0.365], ["Ga", 0.8333, 0.1667, 0.365], ["N", 0.1667, 0.6667, 0.3518], ["N", 0.3333, 1.0, 0.3518], ["N", 0.1667, 0.1667, 0.3518], ["N", 0.3333, 0.5, 0.3518], ["N", 0.5, 0.8333, 0.3518], ["N", 0.5, 0.3333, 0.3518], ["N", 0.6667, 0.6667, 0.3518], ["N", 0.8333, 1.0, 0.3518], ["N", 0.6667, 0.1667, 0.3518], ["N", 0.8333, 0.5, 0.3518], ["N", 0.0, 0.8333, 0.3518], ["N", 1.0, 0.3333, 0.3518], ["H", 0.3333, 1.0, 0.3307], ["H", 0.1667, 0.1667, 0.3307], ["H", 0.3333, 0.5, 0.3307], ["H", 0.5, 0.8333, 0.3307], ["H", 0.6667, 0.6667, 0.3307], ["H", 0.6667, 0.1667, 0.3307], ["H", 0.8333, 0.5, 0.3307], ["H", 0.0, 0.8333, 0.3307], ["H", 1.0, 0.3333, 0.3307], ["Ga", 0.0114, 0.4957, 0.9963], ["Ga", 0.1676, 0.8392, 0.9948], ["Ga", 0.9996, 0.0043, 0.9947], ["Ga", 0.1713, 0.3303, 0.0007], ["Ga", 0.3341, 0.6704, 0.0125], ["Ga", 0.3358, 0.1679, 0.9969], ["Ga", 0.5002, 0.505, 0.9997], ["Ga", 0.6687, 0.8299, 0.9992], ["Ga", 0.4979, 0.9973, 0.0014], ["Ga", 0.6692, 0.3334, 0.0057], ["Ga", 0.8357, 0.6682, 0.9993], ["Ga", 0.8309, 0.1659, 0.9989], ["N", 0.1658, 0.6708, 0.0133], ["N", 0.3325, 0.0013, 0.0122], ["N", 0.1692, 0.1627, 0.0123], ["N", 0.3344, 0.501, 0.015], ["N", 0.506, 0.8347, 0.0151], ["N", 0.5016, 0.3372, 0.0123], ["N", 0.6691, 0.6653, 0.0133], ["N", 0.8333, 0.9987, 0.0123], ["N", 0.6634, 0.165, 0.0145], ["N", 0.841, 0.5003, 0.0117], ["N", 0.0007, 0.8373, 0.0112], ["N", 0.003, 0.3307, 0.0131], ["Ga", 0.1617, 0.6677, 0.054], ["Ga", 0.3316, 0.9999, 0.0525], ["Ga", 0.166, 0.1641, 0.0525], ["Ga", 0.333, 0.4965, 0.0552], ["Ga", 0.5048, 0.8371, 0.0553], ["Ga", 0.4981, 0.3328, 0.0535], ["Ga", 0.6675, 0.6671, 0.0534], ["Ga", 0.8349, 0.0001, 0.0525], ["Ga", 0.6669, 0.1655, 0.0545], ["Ga", 0.8361, 0.5019, 0.0533], ["Ga", 0.0007, 0.8358, 0.0518], ["Ga", 0.0001, 0.333, 0.053], ["N", 0.0, 0.5, 0.0669], ["N", 0.1667, 0.8333, 0.0669], ["N", 0.0, 0.0, 0.0669], ["N", 0.1667, 0.3333, 0.0669], ["N", 0.3333, 0.6667, 0.0669], ["N", 0.3333, 0.1667, 0.0669], ["N", 0.5, 0.5, 0.0669], ["N", 0.6667, 0.8333, 0.0669], ["N", 0.5, 0.0, 0.0669], ["N", 0.6667, 0.3333, 0.0669], ["N", 0.8333, 0.6667, 0.0669], ["N", 0.8333, 0.1667, 0.0669], ["Ga", 0.0, 0.5, 0.1073], ["Ga", 0.1667, 0.8333, 0.1073], ["Ga", 0.0, 0.0, 0.1073], ["Ga", 0.1667, 0.3333, 0.1073], ["Ga", 0.3333, 0.6667, 0.1073], ["Ga", 0.3333, 0.1667, 0.1073], ["Ga", 0.5, 0.5, 0.1073], ["Ga", 0.6667, 0.8333, 0.1073], ["Ga", 0.5, 0.0, 0.1073], ["Ga", 0.6667, 0.3333, 0.1073], ["Ga", 0.8333, 0.6667, 0.1073], ["Ga", 0.8333, 0.1667, 0.1073], ["N", 0.1667, 0.6667, 0.1205], ["N", 0.3333, 1.0, 0.1205], ["N", 0.1667, 0.1667, 0.1205], ["N", 0.3333, 0.5, 0.1205], ["N", 0.5, 0.8333, 0.1205], ["N", 0.5, 0.3333, 0.1205], ["N", 0.6667, 0.6667, 0.1205], ["N", 0.8333, 1.0, 0.1205], ["N", 0.6667, 0.1667, 0.1205], ["N", 0.8333, 0.5, 0.1205], ["N", 0.0, 0.8333, 0.1205], ["N", 1.0, 0.3333, 0.1205], ["Ga", 0.1667, 0.6667, 0.161], ["Ga", 0.3333, 1.0, 0.161], ["Ga", 0.1667, 0.1667, 0.161], ["Ga", 0.3333, 0.5, 0.161], ["Ga", 0.5, 0.8333, 0.161], ["Ga", 0.5, 0.3333, 0.161], ["Ga", 0.6667, 0.6667, 0.161], ["Ga", 0.8333, 1.0, 0.161], ["Ga", 0.6667, 0.1667, 0.161], ["Ga", 0.8333, 0.5, 0.161], ["Ga", 0.0, 0.8333, 0.161], ["Ga", 1.0, 0.3333, 0.161], ["N", 0.0, 0.5, 0.1742], ["N", 0.1667, 0.8333, 0.1742], ["N", 0.0, 0.0, 0.1742], ["N", 0.1667, 0.3333, 0.1742], ["N", 0.3333, 0.6667, 0.1742], ["N", 0.3333, 0.1667, 0.1742], ["N", 0.5, 0.5, 0.1742], ["N", 0.6667, 0.8333, 0.1742], ["N", 0.5, 0.0, 0.1742], ["N", 0.6667, 0.3333, 0.1742], ["N", 0.8333, 0.6667, 0.1742], ["N", 0.8333, 0.1667, 0.1742], ["Ga", 0.0, 0.5, 0.2146], ["Ga", 0.1667, 0.8333, 0.2146], ["Ga", 0.0, 0.0, 0.2146], ["Ga", 0.1667, 0.3333, 0.2146], ["Ga", 0.3333, 0.6667, 0.2146], ["Ga", 0.3333, 0.1667, 0.2146], ["Ga", 0.5, 0.5, 0.2146], ["Ga", 0.6667, 0.8333, 0.2146], ["Ga", 0.5, 0.0, 0.2146], ["Ga", 0.6667, 0.3333, 0.2146], ["Ga", 0.8333, 0.6667, 0.2146], ["Ga", 0.8333, 0.1667, 0.2146], ["N", 0.1667, 0.6667, 0.2278], ["N", 0.3333, 1.0, 0.2278], ["N", 0.1667, 0.1667, 0.2278], ["N", 0.3333, 0.5, 0.2278], ["N", 0.5, 0.8333, 0.2278], ["N", 0.5, 0.3333, 0.2278], ["N", 0.6667, 0.6667, 0.2278], ["N", 0.8333, 1.0, 0.2278], ["N", 0.6667, 0.1667, 0.2278], ["N", 0.8333, 0.5, 0.2278], ["N", 0.0, 0.8333, 0.2278], ["N", 1.0, 0.3333, 0.2278], ["H", 0.3333, 1.0, 0.2489], ["H", 0.1667, 0.1667, 0.2489], ["H", 0.3333, 0.5, 0.2489], ["H", 0.5, 0.8333, 0.2489], ["H", 0.6667, 0.6667, 0.2489], ["H", 0.6667, 0.1667, 0.2489], ["H", 0.8333, 0.5, 0.2489], ["H", 0.0, 0.8333, 0.2489], ["H", 1.0, 0.3333, 0.2489], ["O", 0.5081, 0.1913, 0.7244], ["O", 0.2714, 0.4692, 0.9153], ["N", 0.1602, 0.8349, 0.9558], ["La", 0.0753, 0.7181, 0.7227], ["O", 0.3759, 0.777, 0.9132], ["O", 0.2295, 0.9264, 0.8926], ["La", 0.545, 0.0363, 0.6947], ["O", 0.9949, 0.9414, 0.8698], ["O", 0.2884, 0.2305, 0.899], ["La", 0.3687, 0.0051, 0.9306], ["La", 0.7568, 0.0321, 0.7622], ["La", 0.4024, 0.5849, 0.6619], ["O", 0.093, 0.7616, 0.8419], ["O", 0.6477, 0.8096, 0.9612], ["La", 0.154, 0.3179, 0.7889], ["O", 0.8515, 0.8825, 0.7485], ["O", 0.9265, 0.2601, 0.7425], ["O", 0.6244, 0.0455, 0.9089], ["O", 0.3322, 0.5543, 0.7045], ["La", 0.6463, 0.4216, 0.7109], ["O", 0.6598, 0.3776, 0.6162], ["O", 0.527, 0.8377, 0.6601], ["O", 0.4826, 0.5282, 0.9626], ["O", 0.4852, 0.1508, 0.855], ["N", 0.8535, 0.1576, 0.6213], ["Sc", 0.6646, 0.9914, 0.946], ["La", 0.075, 0.9683, 0.7713], ["O", 0.1532, 0.1927, 0.8342], ["La", 0.1675, 0.7062, 0.7963], ["O", 0.9696, 0.2811, 0.8886], ["O", 0.1038, 0.9444, 0.7201], ["N", 0.5263, 0.073, 0.6207], ["O", 0.2362, 0.1746, 0.6664], ["O", 0.8757, 0.4844, 0.7224], ["Sc", 0.7344, 0.2447, 0.6319], ["N", 0.2336, 0.1971, 0.759], ["La", 0.4261, 0.6765, 0.7432], ["Sc", 0.6633, 0.6409, 0.9383], ["La", 0.105, 0.9112, 0.657], ["La", 0.5133, 0.9995, 0.8193], ["N", 0.0571, 0.5087, 0.9582], ["N", 0.757, 0.756, 0.8252], ["N", 0.1764, 0.8178, 0.6222], ["O", 0.7404, 0.7753, 0.9065], ["O", 0.6496, 0.4242, 0.7652], ["O", 0.4899, 0.9575, 0.9647], ["Sc", 0.3899, 0.8823, 0.6363], ["La", 0.8874, 0.0041, 0.8355], ["O", 0.9502, 0.081, 0.791], ["O", 0.7544, 0.4371, 0.8642], ["La", 0.0915, 0.2407, 0.6392], ["O", 0.0172, 0.6616, 0.6698], ["O", 0.6427, 0.6324, 0.7278], ["O", 0.2946, 0.9877, 0.8012], ["La", 0.8655, 0.6831, 0.8592], ["Sc", 0.3639, 0.3467, 0.936], ["La", 0.5241, 0.3678, 0.8733], ["La", 0.1963, 0.7116, 0.879], ["O", 0.3173, 0.6645, 0.6208], ["O", 0.9445, 0.4803, 0.6177], ["O", 0.4235, 0.4821, 0.8537], ["La", 0.0071, 0.9142, 0.9172], ["O", 0.6341, 0.9028, 0.7209], ["Sc", 0.7572, 0.8179, 0.7122], ["Sc", 0.1083, 0.6078, 0.6389], ["La", 0.7477, 0.2293, 0.8766], ["O", 0.825, 0.6523, 0.9608], ["O", 0.6575, 0.167, 0.7842], ["N", 0.3974, 0.7775, 0.8483], ["N", 0.9802, 0.6964, 0.7708], ["O", 0.7007, 0.0326, 0.8511], ["La", 0.4985, 0.6634, 0.8202], ["O", 0.1378, 0.4575, 0.6595], ["N", 0.7415, 0.7398, 0.6126], ["O", 0.2094, 0.3463, 0.9638], ["La", 0.5685, 0.8363, 0.8834], ["N", 0.7121, 0.2587, 0.6744], ["La", 0.0094, 0.2824, 0.9381], ["La", 0.157, 0.1686, 0.7114], ["O", 0.2539, 0.7357, 0.7493], ["O", 0.5593, 0.854, 0.7878], ["La", 0.228, 0.0256, 0.8494], ["La", 0.8552, 0.3941, 0.7693], ["La", 0.7672, 0.9285, 0.642], ["O", 0.9962, 0.0287, 0.957], ["O", 0.5592, 0.454, 0.9181], ["La", 0.7558, 0.6645, 0.7749], ["O", 0.8273, 0.8007, 0.6739], ["N", 0.3288, 0.3289, 0.6075], ["O", 0.0216, 0.0098, 0.6207], ["O", 0.3632, 0.5354, 0.7835], ["La", 0.7801, 0.5929, 0.6439], ["La", 0.316, 0.6212, 0.9488], ["La", 0.1985, 0.3445, 0.8722], ["O", 0.3441, 0.9654, 0.6696], ["La", 0.9416, 0.3429, 0.6949], ["O", 0.3682, 0.1898, 0.9593], ["La", 0.4451, 0.2419, 0.643], ["La", 0.4534, 0.2033, 0.7688], ["N", 0.804, 0.1714, 0.9616], ["Sc", 0.995, 0.6452, 0.9445], ["O", 0.049, 0.4614, 0.7981], ["O", 0.9804, 0.6829, 0.9053], ["O", 0.5636, 0.4654, 0.6663], ["O", 0.97, 0.1493, 0.6821]]}, "definitions": "The barrier for holes is the channel's valence edge less the insulator's, and that for electrons is the insulator's conduction edge less the channel's. By our own rule, the glass's valence edge passes over one filled level for every 20 anions, which in oxides usually puts it 0.2 to 0.7 eV under the highest, and with nitrogen can put it further. Its conduction edge passes over up to as many empty levels that are spread over fewer than ten atoms.", "run_times": ["r²SCAN and HSE06 on the channel's crystal (4 atoms): 11 s on 16 vCPUs (Intel Xeon).", "melt, quench and vibrations of the glass with PET-MAD, 6 runs (95 atoms): 1,102 to 1,860 s each on 4 vCPUs (AMD EPYC, Intel Xeon).", "r²SCAN relaxation of the glass in the DFT code, 6 runs (95 atoms): 189 to 682 s each on 16 vCPUs (AMD EPYC, Intel Xeon).", "levels of the glass in the DFT code, once with HSE06 and twice with dielectric-dependent PBE0, 6 runs (95 atoms): 305 to 1,745 s each on 16 vCPUs (AMD EPYC, Intel Xeon).", "melt and quench of the insulator on the channel with PET-MAD, 10 runs (273 atoms): 618 to 2,883 s each on 16 vCPUs (AMD EPYC, Intel Xeon).", "r²SCAN relaxation of the stack in the DFT code, 10 runs (363 atoms): 560 to 1,389 s each on 16 vCPUs (AMD EPYC, Intel Xeon)."]}